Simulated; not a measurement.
{"formula": "C26H38N6Ni", "space_group": "C2/m", "property": "Bader charges", "method": {"name": "r²SCAN+rVV10, with Bader's analysis of the density", "program": "our DFT code", "known_error": "In our tests on over 100 crystals, our DFT code's and VASP's mean charges of an element differed by 0.01 e in the median, and by about 0.3 e at most, in perchlorates, where our DFT code's match a calculation with all the electrons."}, "notes": ["Sites are numbered by element in the order of the structure's list, and are given only where an element's atoms differ by 0.05 e or more.", "A Bader charge is not an oxidation state: in a salt it's usually smaller, and in an alloy it also counts how the atoms share the space.", "Our own script averages the atoms' charges, and gives any maximum of the density on a bond between two like atoms of a non-metal or metalloid to those atoms.", "The remaining notes are on the crystal's structure and ground state.", "In a crystal of molecules, the gap in r²SCAN+rVV10 was typically 35 to 45% narrower than by G₀W₀ in our tests."], "values": {"mean_charges_e": {"N": -1.37, "H": 0.04, "Ni": 0.69, "C": 0.22}, "charges_of_unlike_sites_e": {"N1": -1.44, "N2": -1.33, "H1": 0.03, "H2": 0.09, "H3": 0.05, "H4": 0.03, "H5": 0.02, "H6": 0.15, "H7": 0.02, "H8": 0.03, "H9": 0.02, "H10": 0.03, "H11": 0.03, "C1": 0.91, "C2": 0.79, "C3": -0.06, "C4": -0.07, "C5": -0.05, "C6": 0.36, "C7": -0.02, "C8": 0.38, "C9": -0.02}, "mean_basin_volumes_Å3": {"N": 14.8, "H": 6.7, "Ni": 12.7, "C": 10.0}}, "structure": {"cell": {"a": 10.996, "b": 12.707, "c": 9.148, "beta": 98.69}, "sites": [["N", "4i", 0.2359, 0, 0.8727], ["N", "8j", 0.0718, 0.2132, 0.0935], ["H", "4i", 0.2765, 0, 0.4107], ["H", "4i", 0.3516, 0, 0.6791], ["H", "4i", 0.4233, 0, 0.2306], ["H", "8j", 0.0063, 0.1234, 0.3351], ["H", "8j", 0.0612, 0.2521, 0.384], ["H", "8j", 0.0949, 0.3817, 0.1174], ["H", "8j", 0.1488, 0.1414, 0.4529], ["H", "8j", 0.1797, 0.0955, 0.1936], ["H", "8j", 0.1645, 0.2924, 0.6606], ["H", "8j", 0.1838, 0.2541, 0.8487], ["H", "8j", 0.2516, 0.3227, 0.281], ["Ni", "2a", 0, 0, 0], ["C", "4g", 0, 0.1486, 0], ["C", "4i", 0.144, 0, 0.9219], ["C", "4i", 0.3746, 0, 0.4497], ["C", "4i", 0.4168, 0, 0.6011], ["C", "4i", 0.4572, 0, 0.3485], ["C", "8j", 0.0451, 0.3175, 0.0593], ["C", "8j", 0.0886, 0.1726, 0.3569], ["C", "8j", 0.1559, 0.1756, 0.2232], ["C", "8j", 0.2286, 0.2577, 0.7503]], "relaxed_in": "r²SCAN+rVV10", "starting_structure": "a measured one from the Crystallography Open Database"}, "ground_state": {"method": "r²SCAN+rVV10", "program": "our DFT code", "energy_above_hull_meV_per_atom": 139, "magnetic_order": "none"}, "notes_on_the_results": {"notes": ["The basins leave out 2% of the cell, where the density is under 0.001 electrons per bohr³.", "The remaining notes are on the crystal's structure and ground state.", "Its volume ends 9% smaller than in the measured structure from which it began. The calculation leaves out thermal and zero-point expansion."]}, "run_times": {"this_property": ["Our DFT code, r²SCAN+rVV10 single point with Bader charges (71 atoms, 60 k-points): 46 s on 16 vCPUs (Intel Xeon)."]}}